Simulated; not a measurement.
{"formula": "IrS2Br", "space_group": "R-3m", "property": "refractive index and optical absorption", "method": {"name": "r²SCAN by independent particles, moved to HSE06's gap, without excitons, local fields, phonons or spin–orbit coupling", "program": "dft", "known_error": "In our tests on 54 crystals with direct gaps over 1.2 eV, it missed the refractive index measured below the gap by 3% on average, while Abbe numbers were about a quarter too high, and absorption near the edge was often only half the measured."}, "notes": ["The onsets share the error of HSE06's gap. In our tests on nine compounds of Pd, Pt or Ir without moments, none an oxide, fluoride or chloride, HSE06 missed the measured gap by 0.3 eV on average, either way.", "Coordinates of k are in the reciprocal axes of the conventional cell."], "caution": "Some of these results are doubtful; see the notes after them.", "values": {"refractive_index_at_long_wavelengths": 3.33, "electronic_permittivity": 11.5, "refractive_index_at_589_nm": 4.44, "refractive_index_at_589_nm_by_polarisation": {"across c": 3.34, "along c": 6.64}, "birefringence_at_long_wavelengths": 1.321, "birefringence_at_589_nm": 3.303, "abbe_number": null, "onset_of_direct_absorption_at_1_per_μm_eV": 2.1, "onset_above_band_gap_eV": 0.53, "onset_of_direct_absorption_at_10_per_μm_eV": 2.21, "direct_absorption_at_589_nm_per_μm": 1.6, "efficiency_of_an_ideal_solar_cell_0.5_μm_thick_by_direct_absorption_percent": 14.3}, "structure": {"cell": {"a": 3.65, "c": 21.45}, "sites": [["Ir", "3a", 0, 0, 0], ["S", "6c", 0, 0, 0.3849], ["Br", "3b", 0, 0, 0.5]], "relaxed_in": "r²SCAN", "starting_structure": "a calculated one from the Alexandria database"}, "ground_state": {"method": "r²SCAN", "program": "dft", "energy_above_hull_meV_per_atom": 74, "magnetic_order": "none"}, "notes_on_the_results": {"notes": ["Every transition is moved up by 0.70 eV, which makes the least direct gap 2.10 eV, as in HSE06. The band gap in HSE06 is 1.58 eV, and without phonons nothing is absorbed between the two.", "The transition across r²SCAN's least direct gap, at a point near k = (0.29, 0, 0.79), is allowed: its Kane energy 2|p|²/m is 1.34 eV, as a mean over polarisations (0.02 across c and 4.0 along c).", "The polarisations' onsets lie close together: their spread, from where one reaches 1 per μm to where all do, is 0.08 eV.", "Up to 9 eV, the mean ε₂, smoothed by 0.1 eV, has peaks of 17 at 3.9 eV, 7.1 at 6.1 eV and 5.5 at 7.5 eV.", "Light of 589 nm lies above the direct gap, so the index there is the real part of a complex one, which we haven't tested and which can change fast with the wavelength. The mean index rises by 0.1913 from 656 to 486 nm, for an Abbe number of 18.1, which doesn't count, since the crystal absorbs at or near those wavelengths.", "The mean indices, the absorption, its onsets and the efficiency are from n and k averaged over the three principal polarisations, whose permittivities are the eigenvalues of the complex tensor. The electronic permittivity is the mean of those eigenvalues in the static limit, and so needn't be the mean index squared. At 589 nm the three polarisations have indices of 3.34, 3.34 and 6.64, and coefficients 4πk/λ of 0.12, 0.12 and 4.6 per μm. Where the polarisations differ much, a real film or powder can be far from their mean, depending on its grains' size and orientation.", "Sunlight (AM1.5G) offers 26.3 mA/cm² above the band gap of 1.58 eV, of which a film 500 nm thick on a mirror, with no reflection at its front, absorbs 12.4 by direct transitions. With only the radiative loss of a perfect absorber with that gap, a film's efficiency would be 14.3%. With so indirect a gap a real film also absorbs with a phonon's help, as silicon does, and could be far more efficient.", "Spin–orbit coupling, which is left out, widens the least direct gap by 0.06 eV, and may move the onsets by as much.", "The remaining notes are on the crystal's structure and ground state.", "In our tests on compounds of Rh, Ir, Pd, Pt or Au with oxygen or a halogen, so narrow a gap in r²SCAN was typically 45 to 65% narrower than HSE06's, which may itself be too wide."]}, "run_times": {"this_property": ["HSE06 single point with band energies (4 atoms, 256 k-points, bands at 5 k-points): 7 s on 16 vCPUs (AMD EPYC).", "r²SCAN single point with independent-particle optics (4 atoms, 400 k-points, 40 bands, k·p interpolation between the k-points): 28 s on 4 vCPUs (Intel Xeon).", "r²SCAN single point with independent-particle optics (4 atoms, 400 k-points, 1 k-point for the optics, 12 empty bands): 8 s on 4 vCPUs (Intel Xeon).", "Together these used 4.3 vCPU-minutes."]}}